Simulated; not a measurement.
{"formula": "LaNb3O9", "space_group": "P2_1/m", "property": "Seebeck coefficient against doping and temperature", "of": {"carriers": "electrons"}, "method": {"name": "Boltzmann equation at a constant relaxation time, on HSE06's bands with spin–orbit coupling, as our own script fitted them to its levels and r²SCAN's", "program": "The DFT code and BoltzTraP2 26.3.1", "known_error": "In our only tests with gaps over 1 eV in r²SCAN, on three oxides and TiCoSb, whose gaps reach 2.2 eV, it fell short of all 14 measured coefficients, typically by a third. Our checks add no k-points between the lines that a note describes, so a value can occasionally be off by several times what they show, above all where many bands cross near an edge, as in a supercell."}, "notes": ["Each mass is that of one parabolic band with as many electrons and the same conductivity or Seebeck coefficient.", "While one sign of carrier conducts, the coefficient depends on how the relaxation time changes with energy, and not on its length. The second set of values has scattering in proportion to the density of states, which in doped crystals missed measurements by more, nearly always falling short, and sometimes had the wrong sign.", "Doping only moves the Fermi level in the static crystal's bands, which is crude at 10²¹ per cm³. Phonon drag and polarons are left out, and whether the crystal can be so doped or so heated isn't calculated.", "The remaining notes are on the crystal's structure and ground state.", "In a wide-gap oxide of Ti, V, Nb, Ta, Mo or W, the gap in r²SCAN is typically 0 to 15% below the measured edge of absorption, by our tests."], "caution": "Some of these results are doubtful; see the notes after them.", "values": {"net_doping_per_cm3": [1e+18, 1e+19, 1e+20, 1e+21], "seebeck_coefficient_microvolt_per_K": {"300 K": [-582, -386, -208, -73], "600 K": [-694, -496, -302, -130], "900 K": [-746, -548, -351, -164]}, "seebeck_coefficient_with_scattering_by_density_of_states_microvolt_per_K": {"300 K": [-479, -284, -118, -51], "600 K": [-612, -415, -228, -98], "900 K": [-689, -491, -299, -140]}, "seebeck_coefficient_by_axis_microvolt_per_K": {"best conducting": {"300 K": [-599, -404, -225, -82], "600 K": [-712, -514, -319, -140], "900 K": [-760, -561, -364, -172]}, "second": {"300 K": [-552, -356, -172, -28], "600 K": [-641, -443, -248, -76], "900 K": [-687, -488, -292, -106]}, "third": {"300 K": [-540, -344, -162, -24], "600 K": [-634, -436, -242, -80], "900 K": [-689, -491, -295, -118]}}, "conductivity_over_relaxation_time_1e18_per_ohm_m_s": {"300 K": [0.026, 0.26, 2.5, 20], "600 K": [0.022, 0.22, 2.1, 19], "900 K": [0.02, 0.2, 2.0, 18]}, "conductivity_over_relaxation_time_by_axis_1e18_per_ohm_m_s": {"best conducting": {"300 K": [0.052, 0.52, 5.1, 49], "600 K": [0.05, 0.5, 5.0, 48], "900 K": [0.048, 0.48, 4.8, 47]}, "second": {"300 K": [0.019, 0.19, 1.7, 7.0], "600 K": [0.011, 0.11, 1.0, 6.2], "900 K": [0.0078, 0.077, 0.74, 5.2]}, "third": {"300 K": [0.0084, 0.082, 0.69, 2.6], "600 K": [0.0045, 0.045, 0.41, 2.3], "900 K": [0.0031, 0.031, 0.29, 2.0]}}, "fermi_level_above_the_conduction_band_bottom_eV": {"300 K": [-0.1, -0.04, 0.03, 0.15], "600 K": [-0.28, -0.16, -0.03, 0.13], "900 K": [-0.47, -0.29, -0.11, 0.11]}, "conductivity_mass_in_electron_masses": {"300 K": [1.1, 1.1, 1.1, 1.4], "600 K": [1.3, 1.3, 1.3, 1.5], "900 K": [1.4, 1.4, 1.4, 1.6]}, "seebeck_mass_in_electron_masses": {"300 K": [2.0, 2.0, 2.2, 2.5], "600 K": [2.4, 2.4, 2.4, 2.5], "900 K": [2.4, 2.4, 2.4, 2.3]}, "highest_power_factor_over_relaxation_time_1e10_W_per_m_K2_s": {"300 K": 13, "600 K": 33, "900 K": 49}, "doping_at_that_power_factor_per_cm3": {"300 K": 3e+20, "600 K": 8e+20, "900 K": 1e+21}, "seebeck_coefficient_at_that_power_factor_microvolt_per_K": {"300 K": -130, "600 K": -148, "900 K": -164}, "gap_of_these_bands_eV": 4.02}, "structure": {"cell": {"a": 5.479, "b": 7.592, "c": 8.216, "beta": 91.99}, "sites": [["La", "2e", 0.033, 0.25, 0.4358], ["Nb", "2a", 0, 0, 0], ["Nb", "4f", 0.4774, 0.0079, 0.7014], ["O", "2e", 0.08, 0.25, 0.9868], ["O", "2e", 0.3599, 0.25, 0.6636], ["O", "2e", 0.4487, 0.25, 0.3105], ["O", "4f", 0.157, 0.5511, 0.7879], ["O", "4f", 0.2692, 0.5357, 0.4658], ["O", "4f", 0.3156, 0.5468, 0.1219]], "relaxed_in": "r²SCAN", "starting_structure": "a calculated one from the Alexandria database"}, "ground_state": {"method": "r²SCAN", "program": "dft", "energy_above_hull_meV_per_atom": 0, "magnetic_order": "none"}, "notes_on_the_results": {"notes": ["The bands are r²SCAN's, corrected by a fit to HSE06's own levels at 36 k-points. Near the edges the fit misses a point that is left out of it by about 4 meV, on average.", "The bands have a gap of 4.02 eV, against a gap of 3.07 eV in r²SCAN with spin–orbit coupling. HSE06 places f bands only roughly, so these results would be unreliable if the narrow f bands of La lay near a band edge, which this calculation doesn't tell.", "Within 0.3 eV of their bottom, the conduction bands have minima at the zone-boundary point k = (0, 0, 0.5) (one valley), at the zone-boundary point k = (0.5, 0, 0) (one valley, 0.03 eV higher) and at a point near k = (0, 0, 0.25) (2 valleys, 0.18 eV higher). Here k is in the reciprocal axes of the conventional cell. Valleys with a barrier of under 15 meV between them count as one. Where two bands cross, the interpolation can make the crossing look like a valley.", "The sums count the calculated bands' states within 1.2 eV of the band edges, with BoltzTraP2's limit on the Fermi function's argument (fd._FD_XMAX) set to 60. For the second set, our script finds the mean squared velocity at each energy in bins of 0.005 meV, on up to eight randomly shifted k-meshes.", "BoltzTraP2 interpolated the bands from 1,839 k-points that symmetry leaves distinct, and misses further points near the edges by about 1 meV. The crystal's lattice planes lie up to 8.2 Å apart, so each k-point near a band edge was put on a line of 16 across the zone, at right angles to those planes. As a check, the sums were repeated with lines of half as many, and with a Fourier series that is smoother from one line to the next, each time with other random shifts. That changes the given tables of Seebeck coefficients and conductivities by 1% or less, with a coefficient's size taken as at least 86 μV/K and at most 500.", "The values without an axis are for grains of all orientations side by side. In so low a symmetry the axes are the conductivity's principal ones, which are found anew at each doping and temperature. It can conduct under 5% as well along the third as it does at best, so the coefficient there is of little use.", "The highest power factor is sought among the dopings of 10¹⁷ to 10²¹ per cm³ that give the coefficient the carriers' own sign, and leave the Fermi level within 0.5 eV of the gap. At 900 K it is still rising at one of those limits."]}, "run_times": {"this_property": ["r²SCAN+SOC single point with band energies, 9 runs (26 atoms, 24 k-points): from 18 s (bands at 6 k-points) to 60 s (bands at 68 k-points) on 16 vCPUs (AMD EPYC), summing to 6.5 min.", "Gaussian-process model of a hybrid's correction to the bands, 3 runs: 2 to 4 s each on 4 vCPUs (AMD EPYC), summing to 9 s.", "HSE06+SOC single point with band energies, 4 runs (26 atoms, 12 k-points, light settings): from 66 s (bands at 6 k-points) to 87 s (bands at 9 k-points) on 32 vCPUs (AMD EPYC), summing to 5.0 min.", "r²SCAN+SOC single point with band energies, 21 runs (26 atoms, 24 k-points): from 61 s to 4.3 min (both of those: bands at 71 k-points) on 16 vCPUs (Intel Xeon), summing to 49 min.", "BoltzTraP2, band interpolation and Boltzmann transport, 3 runs (26 atoms, 24 bands): from 22 s (925 irreducible k-points) to 41 s (1,839 irreducible k-points) on 4 vCPUs, summing to 1.7 min.", "BoltzTraP2, band interpolation and search for valleys (26 atoms, 24 bands, 346 irreducible k-points): 3 s on 4 vCPUs (Intel Xeon).", "Together these used 18 vCPU-hours."]}}